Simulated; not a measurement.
{"formula": "LaAg2ZnF8", "space_group": "P-1", "property": "electric field gradients and quadrupole couplings", "method": {"name": "r²SCAN", "program": "dft", "known_error": "In our tests on 74 crystals, none a known magnet or with a U, 83 quadrupole couplings lay typically 10% from the measured ones, but small ones can be far off, and in four salts with nearly degenerate d orbitals Fe's Mössbauer splittings were mostly 1.6 to 3 times too large."}, "notes": ["The gradients are for atoms at rest. Vzz is the tensor's principal value of largest size. A coupling is the size of eQVzz/h, for the isotope's tabulated quadrupole moment Q (Stone, IAEA, INDC(NDS)-0833, 2021). A site's number counts its element's sites in the structure's order.", "The gradients are those of the magnetic state, whose order, uneven filling of the orbitals or slight distortion can give a site a gradient or an asymmetry that the structure's symmetry forbids. Where it makes a site's atoms differ, the largest is given. An NQR line leaves out the hyperfine field of that order, which would split it.", "The remaining notes are on the crystal's structure and ground state.", "Without a U, r²SCAN can turn an insulating oxide or halide with moments into a metal.", "r²SCAN can give a metal moments that are too large, or that the real one lacks, and can choose the wrong order."], "caution": "Some of these results are doubtful; see the notes after them.", "structure": {"cell": {"a": 4.219, "b": 5.431, "c": 7.451, "alpha": 93.69, "beta": 90.57, "gamma": 89.37}, "sites": [["Ag", "2i", 0.4854, 0.5072, 0.2743], ["La", "1a", 0, 0, 0], ["Zn", "1b", 0, 0, 0.5], ["F", "2i", 0.0951, 0.2223, 0.2848], ["F", "2i", 0.1025, 0.2322, 0.744], ["F", "2i", 0.3698, 0.7811, 0.4908], ["F", "2i", 0.4712, 0.7552, 0.9761]], "relaxed_in": "r²SCAN", "starting_structure": "a calculated one from the Alexandria database"}, "values": {"sites": {"Ag": {"Vzz_1e21_V_per_m2": 6.83, "asymmetry": 0.95}, "La": {"Vzz_1e21_V_per_m2": -12.0, "asymmetry": 0.99, "isotope": "139La", "quadrupole_coupling_size_MHz": 59.5, "highest_NQR_line_MHz": 11.4}, "Zn": {"Vzz_1e21_V_per_m2": -7.02, "asymmetry": 0.87, "isotope": "67Zn", "quadrupole_coupling_size_MHz": 20.7, "highest_NQR_line_MHz": 5.59}, "F1": {"Vzz_1e21_V_per_m2": -5.26, "asymmetry": 0.92}, "F2": {"Vzz_1e21_V_per_m2": -4.42, "asymmetry": 0.62}, "F3": {"Vzz_1e21_V_per_m2": 9.97, "asymmetry": 0.58}, "F4": {"Vzz_1e21_V_per_m2": 3.13, "asymmetry": 0.85}}}, "ground_state": {"method": "r²SCAN", "program": "dft", "energy_above_hull_meV_per_atom": 111, "magnetic_order": "ferromagnetic", "kind_of_order_is_decided_in_this_method": false}, "notes_on_the_results": {"notes": ["At Ag, Zn, F1, F2, F3 and F4, a coarser mesh of k-points may change the gradient by up to a quarter, or by 0.04 × 10²¹ V/m² where it is small.", "Where the asymmetry is near 1, Vzz's sign and axis say little.", "The remaining notes are on the crystal's structure and ground state.", "The magnetic order is undecided, since the lowest states are too close to rank with confidence.", "The ground state's Fermi level lies about 0.2 eV above a gap of about 0.4 eV, with 1 electron between them for every 12 atoms, and about 0.2 eV below a gap of about 2.8 eV, with 1 hole between them for every 12 atoms."]}, "run_times": {"this_property": ["r²SCAN single point with electric field gradients, 2 runs (12 atoms, spin-polarised): 99 s (540 k-points) and 3.0 min (1,120 k-points) on 16 vCPUs (AMD EPYC)."]}}